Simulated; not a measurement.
{"formula": "BaSrPd4Si2", "space_group": "P-6m2", "property": "plasma frequency and Fermi velocity", "method": {"name": "r²SCAN", "program": "The DFT code and BoltzTraP2 26.3.1", "known_error": "In our tests on 28 metals, its plasma frequencies missed the measured ones by 13% in the median and were mostly too high, most of all in the magnets Fe and FeSn, at 1.7 and 2.6 times the measured."}, "notes": ["BoltzTraP2 interpolated the bands from 637 irreducible k-points. The sums over the Fermi surface are at 300 K, without spin–orbit coupling. The plasma frequency is Drude's, unscreened. All electrons are taken to have one mean free path λ, which isn't calculated. Correlations that make electrons heavier are left out."], "values": {"plasma_frequency_eV": 5.82, "rms_fermi_velocity_1e5_m_per_s": 7.48, "resistivity_times_mean_free_path_1e-16_ohm_m2": 11.8, "lowest_plasma_frequency_eV": 0.93, "highest_plasma_frequency_eV": 7.1, "resistivity_times_mean_free_path_along_best_axis_1e-16_ohm_m2": 8.03, "resistivity_times_mean_free_path_along_worst_axis_1e-16_ohm_m2": 229}, "structure": {"cell": {"a": 4.28, "c": 11.028}, "sites": [["Ba", "1a", 0, 0, 0], ["Sr", "1d", "1/3", "2/3", 0.5], ["Pd", "2g", 0, 0, 0.3052], ["Pd", "2h", "1/3", "2/3", 0.211], ["Si", "2i", "2/3", "1/3", 0.2586]], "relaxed_in": "r²SCAN", "starting_structure": "a calculated one from the Open Quantum Materials Database"}, "ground_state": {"method": "r²SCAN", "program": "dft", "energy_above_hull_meV_per_atom": 66, "magnetic_order": "none"}, "notes_on_the_results": {"notes": ["The plasma frequency is 7.10 eV in the ab plane and 0.93 along c, with a root mean square of 5.82. On their own k-mesh, these sums have 0.51 states per eV and atom at the Fermi level.", "The resistivity times λ is 8.03 × 10⁻¹⁶ Ω m² in the ab plane and 229 along c, with a harmonic mean of 11.8."]}, "run_times": {"this_property": ["r²SCAN single point with band energies, 2 runs (8 atoms, 324 k-points): 25 s (bands at 48 k-points) and 34 s (bands at 108 k-points) on 4 vCPUs (AMD EPYC).", "r²SCAN single point with band energies, 5 runs (8 atoms, 324 k-points): from 11 s (bands at 320 k-points) to 20 s (bands at 637 k-points) on 16 vCPUs (AMD EPYC), summing to 79 s.", "BoltzTraP2, band interpolation and Boltzmann transport, 4 runs (8 atoms): from 8 s (5 bands, 260 irreducible k-points) to 13 s (5 bands, 637 irreducible k-points) on 4 vCPUs (AMD EPYC), summing to 41 s.", "Together these used 28 vCPU-minutes."]}}